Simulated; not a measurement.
{"formula": "PbSeO4", "space_group": "P2_1/c", "property": "dielectric response", "method": {"name": "r²SCAN perturbation theory, at 0 K", "program": "dft", "known_error": "In our tests of r²SCAN on salts of Pb or Bi, without spin–orbit coupling, the static permittivity was typically 17% from the measured one and up to 68% (12 crystals), and no electronic permittivity under 10 was compared with a measurement."}, "notes": ["The indices and the reflectance, at normal incidence, hold well below the gap and above the vibrations, and the polarisability is by Clausius and Mossotti's relation. A single permittivity is a mean over directions, and the single index and the reflectance follow from the mean electronic permittivity. The principal indices are listed lowest first, and the birefringence is their spread.", "Tensors have x along a and y in the plane of a and b, and a Born tensor is that of the atom at its site's listed position, with a row for each direction of the field. An element's sites are numbered in the structure's order.", "The listed frequencies are harmonic, at Γ and transverse, with each degenerate set given once. Stability away from Γ wasn't calculated.", "The remaining notes are on the crystal's structure and ground state.", "The gap in r²SCAN is typically 20 to 30% too narrow, by our tests.", "With spin–orbit coupling a gap in r²SCAN is usually too narrow, so it needn't be nearer the real one than the gap without."], "values": {"static_permittivity": 21.6, "electronic_permittivity": 3.81, "ionic_permittivity": 17.8, "refractive_index": 1.95, "principal_refractive_indices": [1.923, 1.948, 1.988], "birefringence": 0.065, "reflectance_below_the_gap": 0.104, "electronic_polarisability_Å3_per_formula_unit": 10.5, "static_permittivity_tensor": [[20.4, 0, -3.0], [0, 20.6, 0], [-3.0, 0, 23.6]], "electronic_permittivity_tensor": [[3.95, 0, -0.02], [0, 3.79, 0], [-0.02, 0, 3.7]], "born_charges_e": [{"site": "Pb", "mean": 3.58, "tensor": [[3.55, 0.35, -0.05], [0.08, 3.59, -0.03], [-0.12, -0.1, 3.59]]}, {"site": "Se", "mean": 3.67, "tensor": [[4.4, 0.01, -0.08], [-0.09, 3.41, 0], [0.05, -0.15, 3.19]]}, {"site": "O1", "mean": -1.87, "tensor": [[-1.55, -0.58, -0.17], [-0.56, -2.4, -0.19], [-0.08, -0.05, -1.65]]}, {"site": "O2", "mean": -1.72, "tensor": [[-2.22, -0.46, 0.12], [-0.53, -2.08, 0.18], [0.06, 0.26, -0.86]]}, {"site": "O3", "mean": -1.92, "tensor": [[-2.3, 0.34, 0.43], [0.37, -1.41, -0.7], [0.4, -0.54, -2.05]]}, {"site": "O4", "mean": -1.73, "tensor": [[-1.88, 0.05, -0.24], [0.1, -1.1, 0.6], [-0.31, 0.46, -2.22]]}], "infrared_active_frequencies_cm-1": [51, 58, 60, 74, 79, 88, 93, 102, 107, 113, 138, 149, 157, 173, 183, 298, 298, 353, 366, 379, 385, 403, 407, 417, 429, 799, 804, 818, 822, 842, 842, 865, 870], "permittivity_that_each_adds": [0.29, 1.81, 0.15, 4.49, 4.52, 0.1, 3.03, 1.58, 0.06, 0.06, 0.0, 0.08, 0.05, 0.0, 0.05, 0.0, 0.0, 0.13, 0.04, 0.09, 0.27, 0.01, 0.12, 0.24, 0.0, 0.16, 0.12, 0.03, 0.05, 0.02, 0.04, 0.14, 0.02], "other_optical_frequencies_cm-1": [46, 49, 49, 59, 62, 66, 77, 85, 97, 100, 109, 112, 125, 132, 136, 158, 184, 193, 306, 318, 348, 373, 377, 394, 404, 414, 422, 430, 804, 824, 824, 840, 843, 844, 854, 859], "highest_polar_longitudinal_frequency_cm-1": 921}, "measured": ["Measured: refractive index 1.96 (at 589 nm, least principal value)."], "structure": {"cell": {"a": 6.972, "b": 7.429, "c": 8.79, "beta": 127.31}, "sites": [["Pb", "4e", 0.1887, 0.1474, 0.285], ["Se", "4e", 0.3147, 0.6639, 0.1957], ["O", "4e", 0.136, 0.6582, 0.6193], ["O", "4e", 0.1883, 0.5039, 0.2359], ["O", "4e", 0.3462, 0.609, 0.0285], ["O", "4e", 0.4063, 0.207, 0.1178]], "relaxed_in": "r²SCAN", "starting_structure": "a measured one from the Crystallography Open Database"}, "ground_state": {"method": "r²SCAN", "program": "dft", "energy_above_hull_meV_per_atom": 0, "magnetic_order": "none"}, "notes_on_the_results": {"notes": ["Of the 17.8 that the ions add to the mean permittivity, 4.52 comes from the vibration at 79 cm⁻¹ (kinetic energy 42% Pb, 30% O and 28% Se), 4.49 from that at 74 cm⁻¹ (56% Pb, 23% O and 22% Se) and 3.03 from that at 93 cm⁻¹ (43% O, 35% Pb and 21% Se). The lowest vibration that adds 0.1 or more is at 51 cm⁻¹ (95% Pb), and adds 0.29. The polar vibrations' mean frequency, weighted by what each adds and taken over inverse squares, is 80 cm⁻¹.", "The lowest optical vibration's kinetic energy is 94% Pb, and the highest one's 79% O and 21% Se.", "The structure's symmetry forbids piezoelectricity."]}, "run_times": {"this_property": ["r²SCAN DFPT Γ-point phonons, permittivity and Born charges with their ground state (24 atoms, 30 k-points, further k-points of its own for the field's response): 4.2 min on 4 vCPUs (Intel Xeon 6975P-C)."]}}